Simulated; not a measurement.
{"formula": "Ba2YCu3O7", "space_group": "Pmmm", "property": "relaxed structure and ground state", "method": {"name": "r²SCAN0", "program": "dft", "in_general": "The crystal is relaxed with density functional theory in a plane-wave PAW code, using r²SCAN0, a hybrid of r²SCAN with a quarter of exact exchange, with spin. DFT starts from a learned potential's guess (PET-MAD or PET-OMat) where that lies near the starting structure, and from the starting structure too where the guess goes far. A few collinear magnetic orders are tried wherever a moment survives, and the relaxation keeps the starting symmetry unless such an order lowers it. All this is at 0 K, for perfectly ordered crystals, without zero-point energy, spin–orbit coupling, a Hubbard U or long-range dispersion forces. Here r²SCAN relaxes each crystal first and searches its magnetic orders. r²SCAN0 then relaxes it again on a coarser k-mesh, and its energy is corrected to the usual mesh by the change that r²SCAN shows between the two. In HSE06, where we tested it, that leaves an error of about 2 meV per atom in an insulator, and up to 20 in a metal. Where both functionals give a crystal no moments and a gap of over 0.15 eV, and r²SCAN shows that the coarser mesh displaces its structure, that is corrected in the same way."}, "notes": ["r²SCAN0 began from r²SCAN's result, and ran on a coarser k-mesh. Its energy is corrected to the usual mesh by the change that r²SCAN shows between the two, which in a metal leaves it uncertain by 5 to 20 meV per atom."], "values": {"volume_Å3_per_atom": 13.17, "density_g_per_cm3": 6.46, "formation_energy_eV_per_atom": -2.071, "band_gap_eV": 0.0, "magnetic_order": "ferrimagnetic", "net_spin_moment_μB_per_formula_unit": 0.0, "largest_atomic_spin_moment_μB": 0.73}, "structure": {"cell": {"a": 3.831, "b": 3.835, "c": 11.649}, "sites": [["Ba", "2q", 0, 0, 0.3123], ["Y", "1a", 0, 0, 0], ["Cu", "1h", 0.5, 0.5, 0.5], ["Cu", "2t", 0.5, 0.5, 0.1409], ["O", "1d", 0.5, 0, 0.5], ["O", "2r", 0, 0.5, 0.1224], ["O", "2s", 0.5, 0, 0.1216], ["O", "2t", 0.5, 0.5, 0.3452]], "relaxed_in": "r²SCAN0", "starting_structure": "a measured one from the Crystallography Open Database", "before_relaxation": {"space_group": "Pmmm", "cell": {"a": 3.814, "b": 3.881, "c": 11.639}, "sites": [["Ba", "2q", 0, 0, 0.3173], ["Y", "1a", 0, 0, 0], ["Cu", "1h", 0.5, 0.5, 0.5], ["Cu", "2t", 0.5, 0.5, 0.1455], ["O", "1d", 0.5, 0, 0.5], ["O", "2r", 0, 0.5, 0.1225], ["O", "2s", 0.5, 0, 0.123], ["O", "2t", 0.5, 0.5, 0.3412]]}}, "measured": ["Measured at an unlisted temperature: a = 3.814 Å, b = 3.881 Å and c = 11.639 Å (Capponi et al., Europhysics Letters (EPL), 1987; COD 1001455). The relaxed volume is 0.7% smaller. In the measured cell, the relaxed fractional coordinates put every atom within 0.06 Å of its measured place."], "notes_on_the_results": {"notes": ["Relaxed Ba₂YCu₃O₇: space group Pmmm, 13 atoms in the primitive cell, 13.17 Å³ per atom, 6.46 g/cm³", "Neighbours: Ba has 10 O (4 at 2.74, 2 at 2.91 and 4 at 2.93 Å). Y has 8 O (4 at 2.38 and 4 at 2.39 Å) [YO₈ cube]. Cu1 has 4 O (2 at 1.80 and 2 at 1.92 Å) [CuO₄ square]. Cu2 has 5 O (4 at 1.93 and 1 at 2.38 Å) [CuO₅ square pyramid]. O1 has 2 Cu at 1.92 Å (180° apart) and 4 Ba at 2.91 Å. O2 and O3 have 2 Cu at 1.93 Å (167° apart), 2 Y at 2.38 to 2.39 Å and 2 Ba at 2.93 Å. O4 has 2 Cu at 1.80 and 2.38 Å (180° apart) and 4 Ba at 2.74 Å. The shortest Y–Cu distance is 3.17 Å, Cu–Cu 3.28 Å, Ba–Cu 3.37 Å, Ba–Y 3.64 Å, Ba–Ba 3.83 Å and Y–Y 3.83 Å.", "Formation energy: −2.071 eV per atom, from bcc Ba (space group Im-3m), hcp Y (space group P6_3/mmc, antiferromagnetic in the lowest state that our search found in r²SCAN0, unlike the real metal), fcc Cu (space group Fm-3m) and O₂ molecules.", "Magnetism: ferrimagnetic, with no net moment. Spins are opposed in all of the Cu2–Cu2 pairs at 3.28 Å and in all at 3.83 Å. The pairs that O bridges at over 140° are Cu–O–Cu at 3.83 Å (167 to 180°), 4/5 opposed; and Cu–O–Cu at 4.18 Å (180°), half opposed. The moments within atomic spheres, whose radii are about 0.4 of each atom's shortest bond and so grow with it, are Cu1 −0.19 and −0.25; Cu2 ±0.73; O1 0.07; O4 0.04 μB. This order is the lowest that a search in r²SCAN found from 11 collinear starts. In r²SCAN itself, the best order with opposed spins lies 26 meV per magnetic atom below parallel spins.", "r²SCAN had relaxed the crystal to 13.23 Å³ per atom.", "Band gap (r²SCAN0): none, so it is a metal."]}, "run_times": {"this_calculation": ["r²SCAN single point, 8 runs (13 atoms): from 13 s (120 k-points, light settings) to 40 s (120 k-points, spin-polarised, light settings) on 4 vCPUs, summing to 3.2 min.", "r²SCAN single point, 14 runs (spin-polarised): from 8 s (26 atoms, 64 k-points, light settings) to 1.7 min (13 atoms, 486 k-points) on 16 vCPUs, summing to 7.2 min.", "r²SCAN relaxation, 3 runs (5 steps): from 21 s (13 atoms, 486 k-points) to 38 s (13 atoms, 240 k-points, spin-polarised) on 16 vCPUs, summing to 80 s.", "r²SCAN+U single point, 10 runs: from 13 s (13 atoms, 120 k-points, spin-polarised, light settings) to 34 s (26 atoms, 25 k-points, spin-polarised, light settings) on 4 vCPUs, summing to 4.1 min.", "r²SCAN+U single point, 16 runs (spin-polarised): from 9 s (26 atoms, 60 k-points, light settings) to 44 s (26 atoms, 243 k-points) on 16 vCPUs, summing to 5.0 min.", "r²SCAN+U search for the lowest filling of the orbitals, 2 runs (spin-polarised, light settings): 15 s (26 atoms, 9 k-points) and 2.6 min (13 atoms, 18 k-points) on 4 vCPUs (Intel Xeon).", "r²SCAN0 single point (26 atoms, 64 k-points, spin-polarised): 1.7 min on 32 vCPUs (AMD EPYC).", "PBEsol+U single point (26 atoms, 9 k-points, spin-polarised): 26 s on 4 vCPUs (Intel Xeon).", "PBEsol+U search for the lowest filling of the orbitals, 2 runs (26 atoms, 9 k-points, spin-polarised, light settings): 58 s to 2.7 min each on 4 vCPUs (Intel Xeon).", "PBEsol+U single point, 3 runs (26 atoms, 9 k-points, spin-polarised): 26 to 30 s each on 4 vCPUs (Intel Xeon), summing to 85 s.", "r²SCAN0 single point, 3 runs (26 atoms, 64 k-points, spin-polarised): 10 to 37 min each on 32 vCPUs (AMD EPYC), summing to 60 min.", "r²SCAN0 single point, 2 runs (13 atoms, 128 k-points): 1.8 to 1.9 min each on 16 vCPUs (AMD EPYC).", "r²SCAN0 relaxation (26 atoms, 64 k-points, spin-polarised, 8 steps): 64 min on 32 vCPUs (AMD EPYC).", "r²SCAN0 relaxation, unfinished (26 atoms, 64 k-points, spin-polarised): 10 h on 32 vCPUs (Intel Xeon).", "Together these used 393 vCPU-hours."]}}